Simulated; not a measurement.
{"formula": "SrPdIO6", "space_group": "C2", "property": "orbital make-up of the electronic states", "method": {"name": "r²SCAN, with Löwdin's projections of the states", "program": "our DFT code", "known_error": "In our tests on 61 crystals, our DFT code and VASP agreed within 0.05 eV on a centre and 1 point on a share nine times in ten, but another choice of orbitals often changes a share by 10 to 60% of itself, and typically moves a centre by 0.1 eV, or by 0.3 for an early metal's d and 0.7 for a metal's p."}, "notes": ["Our DFT code projects the states on free atoms' orbitals, made orthogonal by Löwdin's method, and our own script averages over energy, so counts and shares are approximate.", "A shell's centre is the mean energy of the middle 80% of its filled states, over all its element's atoms, and its marks are the means around their 10% and 90% points. Its count includes its share of the bonds, so a formally empty shell has one too.", "What a shell has below the lowest energy that is counted, as in the 2s bands of N, O and F, is left out, so its count can be short.", "Energies are from the valence-band top, and states are counted down to −12 eV. A shell may have gaps between its marks, so its centre is a mean and needn't be a level. Weight in a distant band can pull a mark far out, and the centre too.", "The shares of the highest filled and the lowest empty state are means over any states that are degenerate with them. Those within 0.3 eV can differ, since a flatter band nearby can outweigh that state.", "The rest of the states lies in shells that aren't named, such as most elements' outer s, or in no orbital, as between the atoms. Most metals' empty p shells aren't projected on, so their neighbours' counts and shares take in part of that weight.", "The empty d shell of Sr is projected on for the shares, and not for the counts.", "The d shell of Sr is wide enough to take in part of the neighbours' states, so its weight in the filled states can be too high.", "These states are calculated without spin–orbit coupling, which would split I 5p.", "The remaining notes are on the crystal's structure and ground state.", "r²SCAN can choose the wrong magnetic order, or give one to a crystal that really has none."], "caution": "The crystal's structure or ground state is in some doubt; see the notes after the results.", "values": {"filled_shells": {"Pd 4d": {"electrons_per_atom": 8.1, "centre_eV": -3.36, "lower_mark_eV": -6.3, "upper_mark_eV": -1.0}, "I 5p": {"electrons_per_atom": 1.4, "centre_eV": -7.45, "lower_mark_eV": -7.8, "upper_mark_eV": -4.9}, "O 2p": {"electrons_per_atom": 4.9, "centre_eV": -3.8, "lower_mark_eV": -7.0, "upper_mark_eV": -1.7}}, "shares_within_0.3_eV_of_the_valence_band_top_percent": {"O 2p": 53, "Pd 4d": 40, "Sr 4d": 1, "I 5p": 1, "the rest": 5}, "shares_within_0.3_eV_of_the_conduction_band_bottom_percent": {"Pd 4d": 48, "O 2p": 42, "I 5p": 2, "Sr 4d": 1, "the rest": 7}, "shares_of_the_highest_filled_state_percent": {"O 2p": 54, "Pd 4d": 40, "Sr 4d": 1, "I 5p": 1, "the rest": 4}, "shares_of_the_lowest_empty_state_percent": {"Pd 4d": 48, "O 2p": 39, "I 5p": 2, "Sr 4d": 2, "the rest": 9}}, "structure": {"cell": {"a": 5.38, "b": 9.026, "c": 5.326, "beta": 91.25}, "sites": [["Sr", "2a", 0, 0, 0], ["Pd", "2b", 0, 0.6708, 0.5], ["I", "2b", 0, 0.3367, 0.5], ["O", "4c", 0.1271, 0.4973, 0.7009], ["O", "4c", 0.1519, 0.2026, 0.7176], ["O", "4c", 0.2026, 0.8296, 0.6898]], "relaxed_in": "r²SCAN", "starting_structure": "a calculated one from the Alexandria database"}, "ground_state": {"method": "r²SCAN", "program": "our DFT code", "energy_above_hull_meV_per_atom": 11, "magnetic_order": "antiferromagnetic"}, "notes_on_the_results": {"notes": ["The remaining notes are on the crystal's structure and ground state.", "Without a U, the gap in r²SCAN of a compound with moments on an open d shell can be several times too narrow."]}, "run_times": {"this_property": ["Our DFT code, r²SCAN single point with density of states, 2 runs (18 atoms, 75 k-points, 726-point k-mesh for the density of states, spin-polarised): 2.3 to 2.4 min each on 16 vCPUs (Intel Xeon).", "Of these, the runs added for the analysis of the shells (methods run: r²SCAN) used 38 vCPU-minutes.", "Of these, the runs added for the analysis of the band edges (methods run: r²SCAN) used 37 vCPU-minutes.", "A calculation may also rest on runs that weren't added for it."]}}